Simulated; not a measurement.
{"formula": "LaCu3Fe4O12", "space_group": "Im-3", "property": "lattice thermal conductivity", "of": {"temperature_K": 300}, "method": {"name": "the phonons' Boltzmann equation with three-phonon, four-phonon and isotope scattering but none by spins, and wave-like tunnelling between branches, on forces from r²SCAN+U", "program": "The DFT code, phono3py 4.13 and FourPhonon 1.3, with our own scripts for the force constants and the isotopes' scattering", "known_error": "In our test of r²SCAN near 300 K on 44 crystals that are bonded in three dimensions, it lay typically 13% above single crystals' measured values and 50% above polycrystals', and one in ten was off by a factor of 2. None of those was a metal or a magnet, or held hydrogen. Our tests used an earlier version of our scripts."}, "notes": ["The crystal is taken as perfectly ordered, and any mixing of its elements on one kind of site, as in a solid solution, would usually lower the conductivity, and greatly if their masses differ widely.", "The conductivity is a mean over directions, for the perfect lattice as it is at 0 K, whether or not that survives to this temperature.", "The force constants were fitted to the forces in 26 randomly displaced supercells, with Born charges found by perturbation theory with PBEsol+U, on the crystal as relaxed in that, with a U of 3.5 eV on Fe.", "The forces are those of the antiferromagnetic state that was calculated, at 0 K. Heat that the spins carry is left out, and so is their scattering of phonons. That scattering would lower the lattice's part, above all where the spins are disordered. In our test at 300 K, MnF₂, MnO and MnTe, and NiO and Fe₂O₃ with a U, came out at 0.7 to 1.4 times their measured conductivities, but Cr₂O₃ at 3.4 times.", "The strongest bonds set the cubic forces' share, which says little of a loosely held atom.", "The carriers' medians are weighted by the heat that each mode carries, and that of the free path needn't be the product of the other two. These medians follow whichever modes still carry the heat, so more scattering can raise them.", "Branches are counted from the lowest at each wavevector.", "The phonons' mesh has 343 wavevectors, and a listed mode's share of the heat is that of all its equivalent wavevectors together. The modes nearest Γ also stand for the longer waves that the mesh misses, so their shares, and those of the lowest frequencies, depend on the mesh.", "Tunnelling between branches is in the conductivity, and is left out of the shares of the heat and of the medians.", "The grains' walls are taken to scatter every phonon.", "The heat capacity and the diffusivity too are the vibrations' alone.", "Wavevectors q are in the reciprocal axes of the conventional cell.", "The remaining notes are on the crystal's structure and ground state.", "The measured crystal that matches it was made under high pressure, and may be only metastable at normal pressure.", "In our tests on oxides, the gap in r²SCAN with a U missed measured ones by 0.5 eV on average, and was about as often too wide as too narrow.", "r²SCAN+U can choose the wrong magnetic order, or give one to a crystal that really has none."], "values": {"conductivity_W_per_m_K": 14, "isotopically_pure_conductivity_W_per_m_K": 14, "conductivity_in_100_nm_grains_W_per_m_K": 6.9, "frequency_below_which_heat_is_carried_in_100_nm_grains_cm-1": {"50%": 98, "90%": 234}, "percent_of_heat_by_the_lowest_three_branches_in_100_nm_grains": 67, "lattice_thermal_diffusivity_mm2_per_s": 4.5, "isochoric_heat_capacity_MJ_per_m3_K": 3.12, "heat_carriers": {"median_free_path_nm": 99, "median_speed_km_per_s": 3.9, "median_lifetime_ps": 27, "percent_of_heat_capacity_that_carries_half_the_heat": 0.38}, "frequency_below_which_heat_is_carried_cm-1": {"50%": 66, "90%": 183}, "percent_of_heat_by_frequency_cm-1": {"0 to 50": 21, "50 to 75": 37, "75 to 100": 14, "100 to 125": 11, "125 to 150": 2, "150 to 175": 3, "175 to 200": 3, "200 to 225": 2, "225 to 250": 2, "over 250": 4}, "percent_of_heat_by_branch": {"1": 18, "2": 40, "3": 26, "4": 1, "5": 0, "6": 1, "7 to 60": 14}, "modes_that_carry_the_most_heat": [{"branch": 3, "at": "q = (1/7, 1/7, 0)", "equivalent_wavevectors": 12, "frequency_cm-1": 67, "speed_km_per_s": 7.1, "lifetime_ps": 39, "percent_of_heat": 18.4}, {"branch": 2, "at": "q = (1/7, 1/7, 0)", "equivalent_wavevectors": 12, "frequency_cm-1": 37, "speed_km_per_s": 4.0, "lifetime_ps": 110, "percent_of_heat": 16.9}, {"branch": 3, "at": "q = (2/7, 1/7, 1/7)", "equivalent_wavevectors": 24, "frequency_cm-1": 110, "speed_km_per_s": 5.4, "lifetime_ps": 12, "percent_of_heat": 4.9}, {"branch": 2, "at": "q = (2/7, 1/7, 1/7)", "equivalent_wavevectors": 24, "frequency_cm-1": 63, "speed_km_per_s": 3.8, "lifetime_ps": 24, "percent_of_heat": 4.7}, {"branch": 1, "at": "q = (1/7, 1/7, 0)", "equivalent_wavevectors": 12, "frequency_cm-1": 36, "speed_km_per_s": 3.9, "lifetime_ps": 32, "percent_of_heat": 4.5}, {"branch": 2, "at": "q = (2/7, 0, 0)", "equivalent_wavevectors": 6, "frequency_cm-1": 52, "speed_km_per_s": 4.0, "lifetime_ps": 66, "percent_of_heat": 4.1}, {"branch": 1, "at": "q = (2/7, 0, 0)", "equivalent_wavevectors": 6, "frequency_cm-1": 51, "speed_km_per_s": 3.9, "lifetime_ps": 60, "percent_of_heat": 3.5}, {"branch": 1, "at": "q = (2/7, 1/7, 1/7)", "equivalent_wavevectors": 24, "frequency_cm-1": 61, "speed_km_per_s": 3.5, "lifetime_ps": 17, "percent_of_heat": 2.9}], "heat_capacity_weighted_anharmonic_linewidth_percent_of_frequency": 1.3, "cubic_forces_at_classical_thermal_displacements_percent_of_harmonic": 14, "four_phonon_percent_of_heat_carrying_phonons_scattering": 3, "tunnelling_percent_of_conductivity": 4}, "structure": {"cell": {"a": 7.425}, "sites": [["La", "2a", 0, 0, 0], ["Cu", "6b", 0, 0.5, 0.5], ["Fe", "8c", 0.25, 0.25, 0.25], ["O", "24g", 0, 0.1673, 0.313]], "relaxed_in": "r²SCAN+U (U = 2.5 eV on Fe)", "starting_structure": "a measured one from the Crystallography Open Database"}, "ground_state": {"method": "r²SCAN+U", "program": "dft", "energy_above_hull_meV_per_atom": 0, "magnetic_order": "antiferromagnetic"}, "notes_on_the_results": {"notes": ["The isotopes' scattering is by Tamura's formula, with each atom's density of modes from our own sum over 16,666 wavevectors, in place of phono3py's widths. The Boltzmann equation's time includes two further solutions that were made as checks.", "The conductivity may not be converged, since the mesh of phonons has only 343 wavevectors.", "The conductivity would be 3% higher without four-phonon scattering, and 1% higher in the relaxation-time approximation.", "Our own correction for the longest sound waves, which phono3py's mesh samples poorly, gives 20% of the conductivity.", "Tunnelling isn't calculated again for the mean values without four-phonon scattering, with one isotope of each element and in grains, but is held at 0.54 W/(m K).", "By the fitted force constants, the lowest optical mode at Γ is 121 cm⁻¹, with 60% of its kinetic energy on La, 22% on Fe and 12% on Cu; and the lowest mode of the waves that double the cell, at N, is 94 cm⁻¹, moving the atoms mostly across the wavevector, with 66% of its kinetic energy on La and 18% on Fe.", "A separate calculation of its harmonic spectrum, by frozen waves, found no imaginary mode at its own wavevectors."]}, "run_times": {"this_property": ["Drawing of randomly displaced supercells: 3 s on 4 vCPUs (AMD EPYC).", "r²SCAN+U single point, 30 runs (spin-polarised): from 66 s (120 atoms, 6 k-points) to 8.6 min (200 atoms, 12 k-points) on 16 vCPUs (AMD EPYC), summing to 72 min.", "PBEsol+U single point (40 atoms, 3×3×3 k-mesh, spin-polarised): 16 s on 4 vCPUs (AMD EPYC).", "PBEsol+U single point, 2 runs (40 atoms, spin-polarised): 14 s (5×5×5 k-mesh) and 18 s (128 k-points) on 16 vCPUs (AMD EPYC).", "PBEsol+U relaxation (40 atoms, 54 k-points, spin-polarised, 5 steps): 21 s on 16 vCPUs (Intel Xeon).", "PBEsol+U single point with band energies, 2 runs (40 atoms, 5×5×5 k-mesh, spin-polarised): 18 s (bands at 12 k-points) and 25 s (bands at 32 k-points) on 16 vCPUs.", "PBEsol+U DFPT permittivity and Born charges with their ground state (40 atoms, 5×5×5 k-mesh, 8×8×8 k-mesh for the field's response in a reduced basis, spin-polarised): 7.1 min on 32 vCPUs (AMD EPYC).", "phono3py and FourPhonon, phonon Boltzmann transport with three-phonon scattering and randomly sampled four-phonon processes, after a fit of force constants to given forces (20 atoms, 343 three-phonon q-points): 3.9 min on 16 vCPUs (Intel Xeon).", "Together these used 24 vCPU-hours."]}}